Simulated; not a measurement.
{"formula": "Rb5Tl3O", "space_group": "Cmcm", "property": "electric field gradients and quadrupole couplings", "method": {"name": "r²SCAN", "program": "dft", "known_error": "In our tests on 74 crystals, 83 quadrupole couplings of various elements lay typically 10% from the measured ones, and within 25% four times in five, though small ones can be far off."}, "notes": ["The gradients are for atoms at rest. Vzz is the tensor's principal value of largest size. A coupling is the size of eQVzz/h, for the isotope's tabulated quadrupole moment Q (Stone, IAEA, INDC(NDS)-0833, 2021). A site's number counts its element's sites in the structure's order.", "Spin–orbit coupling is left out, which can move the gradients at and beside Tl. In our tests it moved some heavy elements' by next to nothing, and Bi's in Bi₂Se₃ by over half.", "We haven't compared a gradient at Tl1, Tl2 and Tl3 with measurement, so the known error doesn't cover it."], "caution": "Some of these results are doubtful; see the notes after them.", "values": {"sites": {"Rb1": {"Vzz_1e21_V_per_m2": -5.39, "asymmetry": 0.85, "Vzz_axis": "at 51° to its shortest bond (to O)", "isotope": "87Rb", "quadrupole_coupling_size_MHz": 17.4, "highest_NQR_line_MHz": 9.7}, "Rb2": {"Vzz_1e21_V_per_m2": -7.46, "asymmetry": 0.73, "Vzz_axis": "towards a neighbouring O", "isotope": "87Rb", "quadrupole_coupling_size_MHz": 24.1, "highest_NQR_line_MHz": 13.0}, "Rb3": {"Vzz_1e21_V_per_m2": -7.35, "asymmetry": 0.31, "Vzz_axis": "towards a neighbouring O", "isotope": "87Rb", "quadrupole_coupling_size_MHz": 23.7, "highest_NQR_line_MHz": 12.1}, "Rb4": {"Vzz_1e21_V_per_m2": 4.15, "asymmetry": 0.75, "Vzz_axis": "along c", "isotope": "87Rb", "quadrupole_coupling_size_MHz": 13.4, "highest_NQR_line_MHz": 7.29}, "Rb5": {"Vzz_1e21_V_per_m2": -7.28, "asymmetry": 0.93, "Vzz_axis": "towards a neighbouring O", "isotope": "87Rb", "quadrupole_coupling_size_MHz": 23.5, "highest_NQR_line_MHz": 13.3}, "Tl1": {"Vzz_1e21_V_per_m2": 24.8, "asymmetry": 0.78}, "Tl2": {"Vzz_1e21_V_per_m2": -26.8, "asymmetry": 0.06}, "Tl3": {"Vzz_1e21_V_per_m2": 17.4, "asymmetry": 0.02}, "O1": {"Vzz_1e21_V_per_m2": 1.57, "asymmetry": 0.86, "isotope": "17O", "quadrupole_coupling_size_MHz": 0.972, "highest_NQR_line_MHz": 0.263}, "O2": {"Vzz_1e21_V_per_m2": -2.94, "asymmetry": 0.47, "isotope": "17O", "quadrupole_coupling_size_MHz": 1.82, "highest_NQR_line_MHz": 0.526}}}, "structure": {"cell": {"a": 8.717, "b": 34.181, "c": 9.144}, "sites": [["Rb", "8f", 0, 0.0514, 0.0351], ["Rb", "8f", 0, 0.1797, 0.0371], ["Rb", "8g", 0.1994, 0.4932, 0.25], ["Rb", "8g", 0.223, 0.7658, 0.25], ["Rb", "8g", 0.2401, 0.3717, 0.25], ["Tl", "8f", 0, 0.3177, 0.564], ["Tl", "8f", 0, 0.4215, 0.5468], ["Tl", "8g", 0.204, 0.626, 0.25], ["O", "4c", 0, 0.8241, 0.25], ["O", "4c", 0, 0.9902, 0.25]], "relaxed_in": "r²SCAN", "starting_structure": "a measured one from the Crystallography Open Database"}, "ground_state": {"method": "r²SCAN", "program": "dft", "energy_above_hull_meV_per_atom": 0, "magnetic_order": "none"}, "notes_on_the_results": {"notes": ["Where the asymmetry is near 1, Vzz's sign and axis say little.", "The remaining notes are on the crystal's structure and ground state.", "The ground state's band edges weren't searched for again with spin–orbit coupling, so its gap with that may be too wide.", "In r²SCAN, a gap as narrow as this crystal's is often half the real one, or less."]}, "run_times": {"this_property": ["r²SCAN single point with electric field gradients (36 atoms, 36 k-points): 30 s on 16 vCPUs (AMD EPYC)."]}}